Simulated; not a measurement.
{"material": "AlN with In on 8.33% of the cation sites and Lu on 8.33% of the cation sites, stress-free", "series": ["AlN with 4 X on cation sites and 4 Lu on cation sites, in a cell of 48 formula units, stress-free: the element X changes", "AlN with 4 In on cation sites and 4 X on cation sites, in a cell of 48 formula units, stress-free: the element X changes", "AlN with n In on cation sites and n Lu on cation sites, in a cell of 48 formula units, stress-free: the number n changes"], "method": "Plane-wave PAW DFT in our DFT code, with static nuclei, in a neutral periodic cell of 48 formula units, Al40In4Lu4N48. Structures were searched with the learned potential PET-MAD, which also proposed the steps, and relaxed on r²SCAN+rVV10's forces at the k-point (¼, ¼, ¼). Values in r²SCAN, PBEsol and LDA are each relaxed again in that functional, on its own lattice, and HSE06's are single points on the r²SCAN+rVV10 structures. Energies, gaps and charges are taken on four k-points that include Γ, after a search for lower electronic states, which also tries spin in the main method, and in the others if the gap is narrow. A gap is between the last filled and the first empty level there, a defect's included. The smooth cutoff is centred at 570 eV, or 510 eV in HSE06. The cell's size and c/a are free, and it keeps its hexagonal or cubic shape. The cations are in one fixed quasi-random arrangement. Coordinations are Hoppe's effective ones, with their weighted bond lengths. The layered structure is the wurtzite's own cell, relaxed with each column's mean buckling held at zero, so it needn't be a minimum. Rock salt and zinc blende have a quasi-random arrangement of their own. Two cells' levels are lined up by the mean electrostatic potential at their N atoms. There is no vibrational, surface or interface energy.", "known_errors": ["The checks against measurements give mean differences, for r²SCAN+rVV10 unless another method is named. Our marks were set beforehand. A value's is in brackets, and changes between compositions or stresses have to be within 50% of their size, with 80% going the right way.", "The lattice constant a, against AlScN and GaScN films: 0.8% off on 13 values (mark 1%); the changes are 31% off; 9 of 9 go the right way. This met our marks.", "The ratio c/a, against AlScN, AlBN, GaScN and ZnMgO films: 0.9% off on 20 values (mark 1.5%); the changes are 33% off; 12 of 12 go the right way. This met our marks.", "The HSE06 gap, against AlScN, AlBN, AlYN and ZnMgO films: 12% off on 13 values (mark 10%); the changes are 39% off; 7 of 8 go the right way. This missed our marks.", "The dopant's share past which rock salt is lower than wurtzite, against where it first appears in films: 33% off on 4 values (mark 25%). This missed our marks. It's 49% against 35 to 40% in AlScN, 37% against 58% in ZnMgO, and 19% against 30% in AlCrN.", "Other dopants weren't checked, nor the effects of vacancies or strain.", "VASP's r²SCAN+rVV10 differs by 1% on 7 energies (of 339 meV per formula unit on average).", "In undoped crystals, on 33 energies (of 350 meV per formula unit on average), the differences from the RPA are 3% for r²SCAN+rVV10, 5% for r²SCAN, 9% for PBEsol, 6% for LDA and 4% for HSE06.", "A doped cell's stress-free phases are searched twice, the second time harder. So a lower form may remain.", "Another quasi-random arrangement of the dopants changed 36 energies between phases by 5% on average, and 27 meV per formula unit at most."], "energy_over_the_wurtzite_phase_meV_per_formula_unit": {"layered hexagonal (held flat)": {"r²SCAN+rVV10": 252.8, "r²SCAN": 262.8, "PBEsol": 216.3, "LDA": 216.1, "HSE06": 253.0, "methods_agree_on_the_sign": "yes"}, "rock salt": {"r²SCAN+rVV10": 382.6, "r²SCAN": 427.0, "PBEsol": 295.8, "LDA": 287.8, "HSE06": 389.1, "methods_agree_on_the_sign": "yes"}, "zinc blende": {"r²SCAN+rVV10": 51.2, "r²SCAN": 51.5, "PBEsol": 46.4, "LDA": 46.8, "HSE06": 56.0, "methods_agree_on_the_sign": "yes"}}, "lowest_of_these": {"r²SCAN+rVV10": "wurtzite", "r²SCAN": "wurtzite", "PBEsol": "wurtzite", "LDA": "wurtzite", "HSE06": "wurtzite"}, "changes": {"from": "AlN, stress-free", "the layered hexagonal (held flat) phase's energy over the wurtzite phase's, in meV per formula unit": {"r²SCAN+rVV10": 35.4, "r²SCAN": 35.4, "PBEsol": 31.6, "LDA": 34.9, "HSE06": 37.1, "methods_agree_on_the_sign": "yes"}, "the rock salt phase's energy over the wurtzite phase's, in meV per formula unit": {"r²SCAN+rVV10": 81.7, "r²SCAN": 84.8, "PBEsol": 87.1, "LDA": 93.8, "HSE06": 98.7, "methods_agree_on_the_sign": "yes"}, "the zinc blende phase's energy over the wurtzite phase's, in meV per formula unit": {"r²SCAN+rVV10": 3.3, "r²SCAN": 3.2, "PBEsol": 1.9, "LDA": 1.7, "HSE06": 3.7, "methods_agree_on_the_sign": "too close to tell"}, "the wurtzite phase's gap, in eV": {"r²SCAN+rVV10": -1.18, "r²SCAN": -1.18, "PBEsol": -1.01, "LDA": -1.1, "HSE06": -1.13, "methods_agree_on_the_sign": "yes"}, "the wurtzite phase's last filled and first empty levels, in eV": {"HSE06": [0.19, -0.93]}}, "phases": {"wurtzite": {"search": "PET-MAD relaxed 51 starts, of which 51 kept this phase, and r²SCAN+rVV10 refined 2.", "r²SCAN+rVV10": {"a_A": 3.188, "c_A": 5.078, "c_over_a": 1.593, "mean_u": 0.3832, "least_and_most_buckling_of_a_column_A": [0.34, 0.68], "volume_per_cation_site_A3": 22.35, "by_element": {"Al": {"coordination": 4.0, "bond_A": 1.902, "bader_charge_e": 2.5}, "In": {"coordination": 4.0, "bond_A": 2.124, "bader_charge_e": 1.55}, "Lu": {"coordination": 4.0, "bond_A": 2.141, "bader_charge_e": 1.92}, "N": {"coordination": 3.8, "bond_A": 1.92, "bader_charge_e": -2.37}}}, "r²SCAN": {"a_A": 3.193, "c_A": 5.086}, "PBEsol": {"a_A": 3.195, "c_A": 5.085}, "LDA": {"a_A": 3.17, "c_A": 5.044}, "gap_eV": {"r²SCAN+rVV10": 3.71, "r²SCAN": 3.72, "PBEsol": 3.1, "LDA": 3.32, "HSE06": 4.5}}, "layered hexagonal (held flat)": {"r²SCAN+rVV10": {"a_A": 3.373, "c_A": 4.305, "c_over_a": 1.276, "mean_u": 0.5, "least_and_most_buckling_of_a_column_A": [0.0, 0.0], "volume_per_cation_site_A3": 21.21, "by_element": {"Al": {"coordination": 4.4, "bond_A": 1.958, "bader_charge_e": 2.52}, "In": {"coordination": 4.9, "bond_A": 2.149, "bader_charge_e": 1.65}, "Lu": {"coordination": 4.8, "bond_A": 2.167, "bader_charge_e": 1.93}, "N": {"coordination": 4.3, "bond_A": 1.98, "bader_charge_e": -2.39}}}, "r²SCAN": {"a_A": 3.377, "c_A": 4.315}, "PBEsol": {"a_A": 3.383, "c_A": 4.303}, "LDA": {"a_A": 3.358, "c_A": 4.261}, "gap_eV": {"r²SCAN+rVV10": 2.91, "r²SCAN": 2.93, "PBEsol": 2.37, "LDA": 2.59, "HSE06": 3.66}, "last_filled_and_first_empty_levels'_shifts_from_the_wurtzite_phase_eV": {"HSE06": [1.13, 0.29]}}, "rock salt": {"search": "PET-MAD relaxed 51 starts, of which 51 kept this phase, and r²SCAN+rVV10 refined 2.", "r²SCAN+rVV10": {"a_A": 4.175, "volume_per_cation_site_A3": 18.19, "by_element": {"Al": {"coordination": 5.8, "bond_A": 2.051, "bader_charge_e": 2.53}, "Lu": {"coordination": 5.9, "bond_A": 2.212, "bader_charge_e": 1.95}, "In": {"coordination": 5.8, "bond_A": 2.19, "bader_charge_e": 1.71}, "N": {"coordination": 5.7, "bond_A": 2.069, "bader_charge_e": -2.41}}}, "r²SCAN": {"a_A": 4.181}, "PBEsol": {"a_A": 4.182}, "LDA": {"a_A": 4.147}, "gap_eV": {"r²SCAN+rVV10": 3.65, "r²SCAN": 3.68, "PBEsol": 3.1, "LDA": 3.03, "HSE06": 4.47}, "last_filled_and_first_empty_levels'_shifts_from_the_wurtzite_phase_eV": {"HSE06": [0.81, 0.77]}}, "zinc blende": {"search": "PET-MAD relaxed 51 starts, of which 51 kept this phase, and r²SCAN+rVV10 refined 2.", "r²SCAN+rVV10": {"a_A": 4.475, "volume_per_cation_site_A3": 22.4, "by_element": {"Al": {"coordination": 4.0, "bond_A": 1.903, "bader_charge_e": 2.49}, "Lu": {"coordination": 4.0, "bond_A": 2.136, "bader_charge_e": 1.91}, "In": {"coordination": 4.0, "bond_A": 2.127, "bader_charge_e": 1.49}, "N": {"coordination": 3.8, "bond_A": 1.921, "bader_charge_e": -2.36}}}, "r²SCAN": {"a_A": 4.481}, "PBEsol": {"a_A": 4.483}, "LDA": {"a_A": 4.447}, "gap_eV": {"r²SCAN+rVV10": 3.53, "r²SCAN": 3.54, "PBEsol": 2.95, "LDA": 3.06, "HSE06": 4.26}, "last_filled_and_first_empty_levels'_shifts_from_the_wurtzite_phase_eV": {"HSE06": [-0.05, -0.3]}}}, "r²SCAN+rVV10_structure_of_the_wurtzite_phase": {"cell_A": [[9.565, 0.0, 0.0], [0.0, 11.045, 0.0], [0.0, 0.0, 10.155]], "fractional_positions": {"Al": "0.0017 0.0009 0.9997; 0.1636 0.2472 0.9991; 0.9983 0.1621 0.2489; 0.1623 0.4089 0.2466; 0.9946 0.0006 0.5004; 0.1581 0.2495 0.4986; 0.9985 0.1658 0.7494; 0.1596 0.4105 0.7544; 0.0064 0.5037 0.9957; 0.1584 0.7552 0.0018; 0.0033 0.6740 0.2489; 0.1601 0.9240 0.2466; 0.9961 0.4997 0.5060; 0.1585 0.7563 0.4998; 0.9972 0.6678 0.7496; 0.1596 0.9210 0.7538; 0.3293 0.0003 0.0003; 0.4999 0.2487 0.0041; 0.3301 0.1706 0.2456; 0.5059 0.4025 0.2481; 0.5062 0.2451 0.4953; 0.3301 0.1634 0.7531; 0.3301 0.4899 0.0105; 0.4998 0.7535 0.9976; 0.5007 0.9257 0.2528; 0.5053 0.7549 0.5074; 0.5008 0.9204 0.7507; 0.8345 0.2491 0.9953; 0.6701 0.1617 0.2545; 0.6735 0.9984 0.5008; 0.8339 0.2490 0.5056; 0.6685 0.1640 0.7459; 0.8382 0.4169 0.7527; 0.6654 0.4993 0.9971; 0.8412 0.7505 0.9961; 0.8401 0.9190 0.2534; 0.6743 0.4990 0.5089; 0.8353 0.7495 0.5060; 0.6734 0.6711 0.7518; 0.8378 0.9162 0.7467", "In": "0.3304 0.0029 0.4977; 0.5018 0.4078 0.7511; 0.3281 0.6709 0.7559; 0.6687 0.0003 0.0001", "Lu": "0.3288 0.6705 0.2350; 0.3318 0.4955 0.4857; 0.8413 0.4137 0.2467; 0.6688 0.6724 0.2483", "N": "0.9983 0.0035 0.1876; 0.1599 0.2459 0.1868; 0.9956 0.1640 0.4400; 0.1395 0.4070 0.4316; 0.9986 0.0035 0.6885; 0.1642 0.2467 0.6901; 0.9995 0.1653 0.9373; 0.1659 0.4121 0.9423; 0.0228 0.5148 0.1806; 0.1483 0.7676 0.1845; 0.9980 0.6645 0.4406; 0.1467 0.9147 0.4323; 0.0015 0.5008 0.6954; 0.1471 0.7623 0.6870; 0.0026 0.6664 0.9357; 0.1650 0.9187 0.9416; 0.3309 0.0046 0.1935; 0.5041 0.2389 0.1913; 0.3304 0.1875 0.4320; 0.5266 0.4060 0.4369; 0.3291 0.9980 0.7069; 0.4982 0.2271 0.6810; 0.3328 0.1676 0.9431; 0.4974 0.4147 0.9586; 0.3350 0.4738 0.2009; 0.5017 0.7752 0.1777; 0.3329 0.6889 0.4513; 0.5167 0.9134 0.4389; 0.3149 0.4905 0.6938; 0.5148 0.7587 0.6936; 0.3290 0.6622 0.9731; 0.4838 0.9124 0.9342; 0.6712 0.9989 0.2090; 0.8329 0.2306 0.1818; 0.6724 0.1632 0.4433; 0.8345 0.4152 0.4599; 0.6707 0.9986 0.6925; 0.8338 0.2503 0.6938; 0.6651 0.1829 0.9311; 0.8374 0.4182 0.9454; 0.6532 0.4919 0.1797; 0.8511 0.7613 0.1822; 0.6681 0.6652 0.4609; 0.8351 0.9132 0.4434; 0.6818 0.5074 0.6960; 0.8362 0.7516 0.6928; 0.6684 0.6686 0.9438; 0.8507 0.9103 0.9320"}}, "run_times": ["one phase's search with PET-MAD, and its r²SCAN+rVV10 relaxations in our DFT code, 6 runs (96 atoms): 111 to 192 s each on 8 vCPUs (AMD EPYC, AMD EPYC 9755, Intel Xeon, Intel Xeon 6975P-C).", "one route's r²SCAN+rVV10 relaxations and elastic bands in our DFT code, with starts and steps from PET-MAD (96 atoms): 587 s on 8 vCPUs (Intel Xeon 6975P-C).", "r²SCAN+rVV10 single points in our DFT code, with a search for lower electronic states and Bader charges (96 atoms): 698 s on 8 vCPUs (AMD EPYC 9755).", "the phases, bands and saddle relaxed again in r²SCAN, in our DFT code, with steps from PET-MAD (96 atoms): 385 s on 8 vCPUs (AMD EPYC 9755).", "r²SCAN single points in our DFT code, with a search for lower electronic states (96 atoms): 126 s on 8 vCPUs (AMD EPYC 9755).", "the phases, bands and saddle relaxed again in PBEsol, in our DFT code, with steps from PET-MAD (96 atoms): 439 s on 8 vCPUs (AMD EPYC 9755).", "PBEsol single points in our DFT code, with a search for lower electronic states (96 atoms): 68 s on 8 vCPUs (AMD EPYC 9755).", "the phases, bands and saddle relaxed again in LDA, in our DFT code, with steps from PET-MAD (96 atoms): 355 s on 8 vCPUs (AMD EPYC 9755).", "LDA single points in our DFT code, with a search for lower electronic states (96 atoms): 66 s on 8 vCPUs (AMD EPYC 9755).", "HSE06 single points in our DFT code, with a search for lower electronic states (96 atoms): 36 s on one H100."]}